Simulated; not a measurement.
{"formula": "PtAu4", "space_group": "I4/m", "property": "electric field gradients and quadrupole couplings", "method": {"name": "r²SCAN", "program": "dft", "known_error": "These runs use's own PAW data, which differ from the ground state's."}, "notes": ["The gradients are for atoms at rest. Vzz is the tensor's principal value of largest size. A coupling is the size of eQVzz/h, for the isotope's tabulated quadrupole moment Q (Stone, IAEA, INDC(NDS)-0833, 2021).", "Spin–orbit coupling is left out, which can move the gradients at and beside Pt and Au. In our tests it moved some heavy elements' by next to nothing, and Bi's in Bi₂Se₃ by over half.", "We haven't compared a gradient at Pt with measurement, so the known error doesn't cover it."], "caution": "Some of these results are doubtful; see the notes after them.", "structure": {"cell": {"a": 6.437, "c": 4.104}, "sites": [["Pt", "2a", 0, 0, 0], ["Au", "8h", 0.2018, 0.3988, 0]], "relaxed_in": "r²SCAN", "starting_structure": "a calculated one from the Alexandria database"}, "values": {"sites": {"Pt": {"Vzz_1e21_V_per_m2": 0.26, "asymmetry": 0.0}, "Au": {"Vzz_1e21_V_per_m2": 3.02, "asymmetry": 0.92, "Vzz_axis": "at right angles to c", "isotope": "197Au", "quadrupole_coupling_size_MHz": 40.0, "highest_NQR_line_MHz": 22.6}}}, "ground_state": {"method": "r²SCAN", "program": "dft", "energy_above_hull_meV_per_atom": 22, "magnetic_order": "none"}, "notes_on_the_results": {"notes": ["By Löwdin's projections in the DFT code, Au's d orbitals hold 9.75 electrons, and dxy + dx²−y² − (dxz + dyz)/2 − dz² is 0.00, with z along the axis of Vzz. These counts move charge from anions to cations, so they compare only between sites with like neighbours, and to about 0.03 electron. A positive imbalance makes Vzz more positive, but uneven p orbitals, which aren't counted, often outweigh it.", "The gradient at Pt is what is left of large parts that cancel.", "The gradient at Au is less sure than the known error says. Those of linear gold(I) were 11 to 38% too small, and those of square-planar gold(III) up to 1.9 mm/s off, most of all where the measured one is near zero.", "At Pt, a coarser mesh of k-points may change the gradient by up to a quarter, or by 0.04 × 10²¹ V/m² where it is small.", "Where the asymmetry is near 1, Vzz's sign and axis say little."]}, "run_times": {"this_property": ["r²SCAN single point with electric field gradients (5 atoms, 4,860 k-points): 73 s on 4 vCPUs (Intel Xeon).", "r²SCAN single point with electric field gradients on a coarser k-mesh as a check (5 atoms, 2,592 k-points): 48 s on 4 vCPUs (Intel Xeon).", "r²SCAN single point (5 atoms, 1,215 k-points): 22 s on 4 vCPUs (AMD EPYC).", "Together these used 9.5 vCPU-minutes."]}}